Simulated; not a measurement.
{"title": "In (second layer) + Si (top layer) → In (top layer) + Si (second layer), on Si(001)-2×1, strained by −1.5% in its plane", "sort": "direct exchange between the top two layers", "process": "epitaxy on Si from the vapour, or its doping, pretreatment or contamination", "equation": "In (second layer) + Si (top layer) → In (top layer) + Si (second layer)", "surface": "Si(001)-2×1, strained by −1.5% in its plane: rows of dimers, eight to a cell. It is clean.", "series": [{"series": "direct exchange between the top two layers, as the dopant changes (crystal: Si; face: (001)-2×1; cover: none; strain: strained by −1.5% in its plane)", "what_changes": "the dopant", "here": "In"}, {"series": "direct exchange between the top two layers, as the strain changes (dopant: In; crystal: Si; face: (001)-2×1; cover: none)", "what_changes": "the strain", "here": "strained by −1.5% in its plane"}], "method": {"slab": "The slab has 7 atomic layers, and was built, before its strain, at the bulk's r²SCAN+rVV10 lattice constants. Its lowest two layers are held, as is the underside's ending of H. The top's reconstruction and cover were chosen, and weren't tested against others. For this record DFT relaxed all but the 64 held atoms of the slab's 144 (InSi₁₁₁H₃₂), in a periodic cell of 15.14 by 15.14 Å at 90° (2.29 nm²) that is 22.5 Å high.", "dft": "Plane-wave PAW DFT in our DFT code, with a cutoff of 510 eV (around which the plane waves fade out), the single k-point (0.25, 0.25), Gaussian smearing of 0.02 eV and a dipole correction. Structures were converged on r²SCAN+rVV10's own forces, to 0.03 eV/Å unless a doubt says otherwise, by our optimiser, in which a learned potential only chooses the next point. Each energy is then a single point with a search for lower electronic states, magnetic ones included. The values in HSE06-D3(BJ), rev-vdW-DF2 and RPBE are such single points on r²SCAN+rVV10's structures, and not those methods' own minima or saddles. RPBE has no dispersion term, so can put a state that dispersion binds, as it does a large adsorbed molecule, far too high.", "search": "Paths were searched with the potential PET-MAD (PET-MAD-S 1.6, learned from r²SCAN without spin), with D3(BJ) added. It relaxed 32 chains of images to 2 given ends, and found 32 paths, repeats included. DFT's path ran on past the finished exchange, to an end that was little or no lower, and that tail is left out. 3 of the lowest paths were then tried in DFT. The record gives one that runs downhill from the gas if there is one, and otherwise the lowest, preferring those without side reactions. Each saddle has a negative curvature in DFT, and was followed down on both sides. A lower path, or another reaction altogether, may exist.", "zero_point_terms": "They are harmonic, from the vibrations of 7 atoms at and around the reacting bonds, with all the others held. Each is for r²SCAN+rVV10's own states, and needn't suit a method whose value is between others.", "warnings": "The optimiser's points go through the program's interface for dynamics, which can warn of a trajectory's energy whenever the search jumps to an unrelated structure. A real change of electronic state at a given structure shows against its single point, and is then listed as a doubt."}, "known_errors": ["This sort of step hasn't been checked against measurements. Where 17 of our saddles' energies from the gas were set against experiments, mostly for small molecules on silicon and metals, r²SCAN+rVV10 was off by 0.38 eV on average (70% of their mean size), and too low in 16. On the same structures the error was 0.30 eV (55%) in rev-vdW-DF2, 0.28 eV (51%) in RPBE.", "In 94 random steps of this kind, a second search with two to four times the tries found a path more than 0.1 eV lower, or one with no barrier, in 6, where barriers averaged 1.0 eV. Six slower ones hadn't ended, and neither search can find a mechanism that wasn't among its routes.", "On our structures, mostly of non-metals, VASP's single points repeated 133 of r²SCAN+rVV10's barriers to 0.008 eV on average (1% of their mean size), and 159 reaction energies to 0.012 eV (1%). A finer k-mesh moved such values by under 0.01 eV on average (under 1%), and by 0.17 eV at most.", "Energies are electronic ones, extrapolated to no smearing, with no zero-point, thermal or entropy terms and no spin–orbit coupling. They hold for this slab and coverage, and the slab's size wasn't varied for this case."], "doubts": ["Some of these results are doubtful; see the notes after them."], "reacting_bonds": {"site_and_mechanism": "the two bonded atoms swap places directly, with no adatom or vacancy to help"}, "outcome": "Three saddles were found on the path.", "values": [{"quantity": "barrier", "definition": "The energy of saddle 1 less that of the surface before the step. It's the path's largest rise from a minimum to a later saddle.", "eV": {"r²SCAN+rVV10": 0.87, "HSE06-D3(BJ)": 0.95, "rev-vdW-DF2": 0.61, "RPBE": 0.53}, "agreement": "The slab's 3 methods with dispersion span 0.34 eV, or 39% of r²SCAN+rVV10's value.", "zero_point_term_to_add_eV": {"r²SCAN+rVV10": -0.04}}, {"quantity": "reverse barrier", "definition": "The energy of saddle 1 less that of the path's end. It's the largest such rise on the way back from the path's end.", "eV": {"r²SCAN+rVV10": 1.57, "HSE06-D3(BJ)": 1.64, "rev-vdW-DF2": 1.4, "RPBE": 1.37}, "agreement": "The slab's 3 methods with dispersion span 0.24 eV, or 15% of r²SCAN+rVV10's value.", "zero_point_term_to_add_eV": {"r²SCAN+rVV10": -0.03}}, {"quantity": "reaction energy", "definition": "The energy of the path's end less that of the surface before the step. It's negative where the step releases energy. The product is the minimum in which this path ends, and may not be the lowest.", "eV": {"r²SCAN+rVV10": -0.7, "HSE06-D3(BJ)": -0.69, "rev-vdW-DF2": -0.78, "RPBE": -0.83}, "agreement": "The slab's 3 methods with dispersion agree on the sign, and span 0.09 eV, or 13% of r²SCAN+rVV10's value. RPBE, without dispersion, has the same sign as r²SCAN+rVV10.", "zero_point_term_to_add_eV": {"r²SCAN+rVV10": 0.0}}], "rate_constants": {"about": "log₁₀ of rates in s⁻¹ over one saddle at one site, by harmonic transition-state theory. Each takes its method's energies, and r²SCAN+rVV10's quantum vibrations of the atoms that the zero-point terms cover, with those under 50 cm⁻¹ raised to that. The spread is that of the methods with dispersion. It isn't the whole error, since tunnelling, other paths, anharmonic motion and the other atoms' entropy are left out. None is given where a barrier is too low for the theory, or from a molecule that the method binds by under 3kT. They haven't been checked against measurements, and aren't rates of growth or etching.", "tables": [{"of": "From the surface before the step over saddle 1.", "rates": [{"celsius": 400, "log10_per_second": {"r²SCAN+rVV10": 6.9, "HSE06-D3(BJ)": 6.3, "rev-vdW-DF2": 8.8, "RPBE": 9.4}, "spread_in_decades": 2.5}, {"celsius": 600, "log10_per_second": {"r²SCAN+rVV10": 8.4, "HSE06-D3(BJ)": 7.9, "rev-vdW-DF2": 9.9, "RPBE": 10.3}, "spread_in_decades": 2.0}, {"celsius": 800, "log10_per_second": {"r²SCAN+rVV10": 9.3, "HSE06-D3(BJ)": 8.9, "rev-vdW-DF2": 10.5, "RPBE": 10.9}, "spread_in_decades": 1.6}, {"celsius": 1000, "log10_per_second": {"r²SCAN+rVV10": 10.0, "HSE06-D3(BJ)": 9.6, "rev-vdW-DF2": 11.0, "RPBE": 11.3}, "spread_in_decades": 1.4}]}, {"of": "Backwards from the path's end over saddle 1.", "rates": [{"celsius": 400, "log10_per_second": {"r²SCAN+rVV10": 1.6, "HSE06-D3(BJ)": 1.0, "rev-vdW-DF2": 2.9, "RPBE": 3.1}, "spread_in_decades": 1.9}, {"celsius": 600, "log10_per_second": {"r²SCAN+rVV10": 4.3, "HSE06-D3(BJ)": 3.9, "rev-vdW-DF2": 5.3, "RPBE": 5.5}, "spread_in_decades": 1.4}, {"celsius": 800, "log10_per_second": {"r²SCAN+rVV10": 6.0, "HSE06-D3(BJ)": 5.6, "rev-vdW-DF2": 6.8, "RPBE": 6.9}, "spread_in_decades": 1.2}, {"celsius": 1000, "log10_per_second": {"r²SCAN+rVV10": 7.1, "HSE06-D3(BJ)": 6.8, "rev-vdW-DF2": 7.8, "RPBE": 7.9}, "spread_in_decades": 1.0}]}]}, "notes": ["HSE06-D3(BJ)'s values are less sure, since the program warned of the surface before the step, saddle 1, saddle 2, saddle 3 and the path's end (dispersion reference change, gap may close)."], "states": {"about": "All of these are r²SCAN+rVV10's, unless a key names another method. An atom's number is its place in the cell, and a bonded neighbour is any atom within about 1.3 times the sum of the covalent radii, which at a saddle can be a mere contact. Energies count from the surface before the step, with any arriving gas far away. An imaginary wavenumber is from DFT's curvature along a direction that the optimiser's model gave, so its size is a lower limit. Bader's charges are left out where their basins were doubtful, and on a slab with covalent bonds between like atoms, where their signs can mislead. Löwdin's are on another scale, and are too positive by the electrons that their orbitals miss, as their mean shows. Atoms' moments are Hirshfeld's. A slab's gap and edges are those of the whole thin slab at its k-points, surface states and underside included, so they aren't the material's own. Those points omit Γ, so they can overstate even the slab's gap, and serve only to compare states. The dipole is the whole cell's, and is positive where its positive end is on top.", "in_order": [{"state": "the surface before the step", "is": "a minimum", "energy_eV": 0.0, "bonded_neighbours_Å": {"In23": "Si11 2.50, Si7 2.53, Si38 2.57, Si39 3.04", "Si11": "Si12 2.33, Si27 2.34, Si39 2.60, In23 2.50"}, "loewdin_charges_e": {"In23": 0.13, "Si11": 0.03, "mean of all atoms": 0.04}, "moments_muB": {"cell": 1.0, "Si12": 0.51}, "gap_eV": {"r²SCAN+rVV10": 0.68, "HSE06-D3(BJ)": 0.99}, "band_edges_from_the_vacuum_eV": {"r²SCAN+rVV10": {"highest_filled": -5.31, "lowest_empty": -4.63}, "HSE06-D3(BJ)": {"highest_filled": -5.46, "lowest_empty": -4.47}}, "dipole_e_Å": -0.24}, {"state": "the path's start", "is": "a minimum", "energy_eV": 0.0}, {"state": "saddle 1", "is": "a saddle", "energy_eV": 0.87, "imaginary_wavenumber_per_cm": 122, "bonded_neighbours_Å": {"In23": "Si11 2.47, Si7 2.51, Si38 3.16", "Si11": "Si27 2.37, Si39 2.41, Si12 2.66, Si38 2.74, In23 2.47"}, "loewdin_charges_e": {"In23": 0.33, "Si11": 0.0, "mean of all atoms": 0.04}, "moments_muB": {"cell": 1.0, "Si12": 0.3, "Si8": 0.13}, "gap_eV": {"r²SCAN+rVV10": 0.39, "HSE06-D3(BJ)": 0.6}, "dipole_e_Å": -0.16, "other_bonds_since_the_reactants": "Si11–Si38 formed, and In23–Si38 parted"}, {"state": "intermediate 1", "is": "a minimum", "energy_eV": 0.48, "other_bonds_since_the_reactants": "Si11–Si38 and Si12–In23 formed, and Si11–Si12 and In23–Si38 parted"}, {"state": "saddle 2", "is": "a saddle", "energy_eV": 0.51, "imaginary_wavenumber_per_cm": 38, "bonded_neighbours_Å": {"In23": "Si11 2.56, Si7 2.63, Si12 2.74, Si8 3.12, Si24 3.16", "Si11": "Si38 2.36, Si39 2.42, Si27 2.43, In23 2.56"}, "loewdin_charges_e": {"In23": 0.28, "Si11": -0.02, "mean of all atoms": 0.04}, "moments_muB": {"cell": 1.0, "Si12": 0.23, "Si15": 0.16, "Si11": 0.13}, "gap_eV": {"r²SCAN+rVV10": 0.32, "HSE06-D3(BJ)": 0.55}, "dipole_e_Å": -0.17, "other_bonds_since_the_reactants": "Si11–Si38, Si12–In23 and In23–Si24 formed, and Si11–Si12 and In23–Si38 parted"}, {"state": "intermediate 2", "is": "a minimum", "energy_eV": 0.48, "other_bonds_since_the_reactants": "Si11–Si38, Si12–In23 and In23–Si24 formed, and Si11–Si12 and In23–Si38 parted"}, {"state": "saddle 3", "is": "a saddle", "energy_eV": 0.52, "imaginary_wavenumber_per_cm": 62, "bonded_neighbours_Å": {"In23": "Si12 2.67, Si11 2.67, Si7 2.79, Si24 3.06, Si8 3.22", "Si11": "Si39 2.37, Si38 2.37, Si27 2.61, In23 2.67"}, "loewdin_charges_e": {"In23": 0.34, "Si11": -0.02, "mean of all atoms": 0.04}, "moments_muB": {"cell": 1.0, "Si8": 0.22, "Si12": 0.13, "Si3": 0.11}, "gap_eV": {"r²SCAN+rVV10": 0.36, "HSE06-D3(BJ)": 0.56}, "dipole_e_Å": -0.11, "other_bonds_since_the_reactants": "Si11–Si38, Si12–In23 and In23–Si24 formed, and Si11–Si12 and In23–Si38 parted"}, {"state": "the path's end", "is": "a minimum", "energy_eV": -0.7, "bonded_neighbours_Å": {"In23": "Si12 2.61, Si27 2.63, Si11 2.64", "Si11": "Si39 2.34, Si38 2.34, Si7 2.35, In23 2.64"}, "loewdin_charges_e": {"In23": 0.27, "Si11": 0.01, "mean of all atoms": 0.04}, "moments_muB": {"cell": 1.0, "Si11": 0.14, "Si27": 0.14, "In23": 0.12}, "gap_eV": {"r²SCAN+rVV10": 0.31, "HSE06-D3(BJ)": 0.58}, "dipole_e_Å": -0.26, "other_bonds_since_the_reactants": "Si7–Si11, Si11–Si38, Si12–In23 and In23–Si27 formed, and Si7–In23, Si11–Si12, Si11–Si27 and In23–Si38 parted"}]}, "structures": {"about": "Positions in Å of the reacting groups and the atoms that hold them, with the vacuum along +z. The slab is periodic in its plane, so two bonded atoms may be printed a cell apart. The minima and saddles are r²SCAN+rVV10's.", "the path's start": "Si7 8.32 3.19 15.72; Si8 10.35 3.71 14.68; Si11 8.43 7.30 14.52; Si12 10.69 7.58 15.02; In23 7.22 5.11 14.48; Si24 11.37 5.66 13.92; Si27 7.72 9.39 13.76; Si38 5.57 5.61 12.57; Si39 9.45 5.93 12.57", "saddle 1": "Si7 8.53 2.78 15.91; Si8 10.44 3.65 14.74; Si11 7.89 6.97 13.95; Si12 10.28 7.48 14.99; In23 7.40 4.91 15.23; Si24 11.35 5.66 14.00; Si27 7.61 9.31 13.69; Si38 5.79 5.77 12.66; Si39 9.47 5.83 12.53", "saddle 2": "Si7 8.63 3.33 15.86; Si8 10.61 3.62 14.72; Si11 7.54 6.72 13.66; Si12 11.16 7.36 15.54; In23 8.82 5.96 15.75; Si24 11.39 5.67 13.93; Si27 7.58 9.15 13.63; Si38 5.65 5.81 12.58; Si39 9.45 5.81 12.49", "saddle 3": "Si7 8.25 3.88 15.32; Si8 10.48 3.78 14.63; Si11 7.63 6.48 13.72; Si12 11.61 7.48 15.49; In23 9.19 6.45 15.89; Si24 11.35 5.78 13.82; Si27 7.65 9.08 13.71; Si38 5.67 5.76 12.61; Si39 9.46 5.85 12.37", "the path's end": "Si7 8.17 3.77 15.36; Si8 10.38 3.83 14.61; Si11 7.65 5.48 13.83; Si12 11.27 7.57 15.57; In23 8.71 7.57 15.05; Si24 11.32 5.84 13.94; Si27 7.65 9.65 13.84; Si38 5.66 5.67 12.60; Si39 9.49 5.69 12.40"}, "notes_on_the_results": {"doubts": ["As relaxed, the surface differs from the surface as it was built and described: it has gained 1 Si–Si bond.", "The program warned of the electronic state or energy of the path's end (unconfirmed state)."]}, "run_times": ["r²SCAN+rVV10 relaxation in our DFT code, with the learned potential PET-MAD choosing the steps, 5 runs (144 atoms): 209 to 674 s each on 16 vCPUs (AMD EPYC).", "r²SCAN+rVV10 single point in our DFT code, with a search for lower electronic states, 12 runs (144 atoms): 127 to 450 s each on 16 vCPUs (AMD EPYC, Intel Xeon).", "search for the step's paths with the learned potential PET-MAD and D3(BJ) (144 atoms): 4,665 s on 16 vCPUs (AMD EPYC).", "r²SCAN+rVV10 search for saddles and their ends in our DFT code, with the learned potential PET-MAD choosing the steps (144 atoms): 12,497 s on 16 vCPUs (AMD EPYC).", "rev-vdW-DF2 single point in our DFT code, with a search for lower electronic states (144 atoms): 154 s on 16 vCPUs (AMD EPYC).", "RPBE single point in our DFT code, with a search for lower electronic states (144 atoms): 85 s on 16 vCPUs (AMD EPYC).", "HSE06-D3(BJ) single point in our DFT code, with a search for lower electronic states (144 atoms): 24 s on one H200.", "rev-vdW-DF2 single points on 4 structures in our DFT code, with a search for lower electronic states (144 atoms): 638 s on 16 vCPUs (AMD EPYC).", "RPBE single points on 4 structures in our DFT code, with a search for lower electronic states (144 atoms): 635 s on 16 vCPUs (AMD EPYC).", "HSE06-D3(BJ) single points on 4 structures in our DFT code, with a search for lower electronic states (144 atoms): 84 s on one H200.", "r²SCAN+rVV10 force constants by finite differences in our DFT code, 5 runs (144 atoms): 995 to 1,758 s each on 16 vCPUs (AMD EPYC, Intel Xeon)."]}